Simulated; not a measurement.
{"formula": "EuAuP", "space_group": "P6_3/mmc", "property": "magnetic ordering temperature, exchange couplings and magnons", "method": {"name": "r²SCAN+U (U = 5.4 eV on Eu) linear response, with a classical Monte Carlo", "program": "The DFT code and UppASD 6.0.2"}, "notes": ["The spins are turned slightly, with all the electrons free to relax, and the energy is mapped on E = −Σ J e·e over pairs of unit vectors, so a positive J favours parallel spins.", "The Curie–Weiss temperature is much rougher than an ordering temperature, and can have the wrong sign where couplings compete.", "A coupling's neighbours are the number of such pairs that an atom of its first site has, on average.", "The values leave out spin–orbit coupling.", "The remaining notes are on the crystal's structure and ground state.", "r²SCAN puts Eu's filled 4f levels too high, which narrows the gap of a compound of divalent Eu or closes it, and its volume can be 5% too small.", "r²SCAN can choose the wrong magnetic order in a metal."], "caution": "Some of these results are doubtful; see the notes after them.", "values": {"curie_temperature_K": 24, "mean_field_temperature_K": 26, "curie_weiss_temperature_K": 26, "model_keeps_the_order": true, "magnon_bandwidth_meV": 3.1, "mean_spins_with_what_they_induce_μB": {"Eu": 7.02}, "chief_couplings": [{"pair": "Eu–Eu", "distance_Å": 4.14, "neighbours": 2, "J_meV": 0.29}, {"pair": "Eu–Eu", "distance_Å": 4.29, "neighbours": 6, "J_meV": 0.5}, {"pair": "Eu–Eu", "distance_Å": 5.97, "neighbours": 12, "J_meV": 0.06}, {"pair": "Eu–Eu", "distance_Å": 7.43, "neighbours": 6, "J_meV": -0.11}, {"pair": "Eu–Eu", "distance_Å": 8.51, "neighbours": 12, "J_meV": 0.13}, {"pair": "Eu–Eu", "distance_Å": 8.58, "neighbours": 6, "J_meV": 0.09}]}, "structure": {"cell": {"a": 4.292, "c": 8.288}, "sites": [["Eu", "2a", 0, 0, 0], ["Au", "2c", "1/3", "2/3", 0.25], ["P", "2d", "1/3", "2/3", 0.75]], "relaxed_in": "r²SCAN", "starting_structure": "a measured one from the Crystallography Open Database"}, "ground_state": {"method": "r²SCAN", "program": "dft", "energy_above_hull_meV_per_atom": 0, "magnetic_order": "ferromagnetic"}, "notes_on_the_results": {"notes": ["Europium's couplings are weak, so they can be sensitive to the PAW data, to the U, and to the orbitals on which that acts, which here are orthogonalised pseudo-atomic ones.", "In this calculation it is a metal.", "All of one atom's couplings add up to: Eu +6.75 meV. The model fades them out between 12 and 24 Å, and each sum is of the faded ones, though the chief couplings are given whole.", "In the model this order is stable against every small turn, so no spiral, canting or other order lies lower.", "The magnons are from linear spin-wave theory without anisotropy, and the stiffness D of ħω = Dq² is 16 meV Å², the geometric mean of three principal values that run from 11 to 20. That is an exchange stiffness A of 0.69 pJ/m. But the long waves depend too much on distant couplings for that to be given as a value. The higher magnons would be broadened by the electrons' spin flips.", "The response is on a k-mesh of 864 points, with a smearing of 0.1 eV.", "A metal's distant couplings converge slowly. In our test on 142 metals of up to 16 atoms, by the force theorem, a k-mesh 1.5 times as fine, with the couplings faded out by 36 Å, changed the mean-field temperature by a median 1%. It changed those stiffnesses and magnon speeds that we would give as values by a median 3%, and one in ten by over 14%, and it reversed the order's stability against small turns in 9 of the metals."]}, "run_times": {"this_property": ["r²SCAN+U single point (6 atoms, 196 k-points, spin-polarised, light settings): 8 s on 4 vCPUs (AMD EPYC).", "r²SCAN+U single point with exchange couplings (6 atoms, 864 k-points, spin-polarised): 5.3 min on 8 vCPUs (Intel Xeon).", "UppASD, classical Heisenberg Monte Carlo temperature scan with the model's ground state and spin waves (2 spins and 886 couplings per cell, supercells of some thousands of spins): 4.6 min on 2 vCPUs (AMD EPYC).", "Together these used 52 vCPU-minutes."]}}